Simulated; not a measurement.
{"material": "amorphous SiO₂/largely crystalline HfO₂ with an oxide layer of 75% Rb and 25% Nb", "family": "dipole layers between amorphous silica and largely crystalline hafnia", "design": {"dopant": "Nb", "codopant": "Rb", "share": 75}, "added_cations_1e14_per_cm2": {"Nb": 1.81, "Rb": 5.44}, "method": "Learned potentials made this structure. NEP89 quenched the two films, and PET-MAD relaxed them, and then, with every mass set to 25 u, melted the middle of the stack at 5000 K, held it at 3200 K for 4.5 ps, cooled it to 1400 K in 9 ps and then to 100 K, and relaxed it. r²SCAN at 500 eV (PAW, Γ point, dipole correction) then relaxed it for up to 12 steps, towards 0.12 eV/Å. Atoms tagged 0 stayed where the potentials put them, and those tagged 2 moved as one body. The undoped stacks' and crystalline oxides' values were calculated beforehand in the DFT code, with the same PAW files. A threshold shift is the vacuum step of a blank, which is the same stack with a layer of HfO₂, less this stack's.", "check_against_measurements": "This method missed its check: for six elements, differences between mean shifts were 0.32 V off, where 0.25 was allowed and predicting no change gives 0.44. That supports a large change's direction, and not its size. The other quantities are unchecked. No measured shift was compared for Nb. No measured shift was compared for Rb.", "limits": "There is no silicon channel, gate metal or fixed charge, and the layer was put at the interface by hand. The potentials have no explicit long-range electrostatics. PET-MAD's energies favour large dipoles more than r²SCAN's do, so it probably exaggerates differences between layers. The slab's free faces can set its gap. The melt's height is fixed by an assumed volume for each oxide, which the added thickness mostly repeats.", "note": "This is one small glass. Its step scatters from glass to glass by 0.6 to 1.2 V, depending on the layer, so only the mean of many is a prediction. A state's shares are as the DFT code divides it among the atoms, and another division would give other shares.", "zero_of_the_shifts": "The blank only adds HfO₂ to HfO₂, which should shift nothing, yet its vacuum step lies 0.26 ± 0.05 V from that of the stack with no layer, for an unknown cause. So the zero of these shifts is unsure by about that much, and those from the blank were mostly more negative than the measured ones.", "threshold_shift_of_all_cells_V": {"mean": -1.664, "standard_error": 0.115, "cells": 126, "mean_from_the_stack_with_no_layer": -1.396}, "r2SCAN": {"vacuum_step_hafnia_less_silica_eV": 0.574, "slab_gap_eV": 3.557, "highest_filled_state_shares": {"O": 0.96, "Si": 0.0, "Hf": 0.04, "Rb": 0.0, "Nb": 0.0}, "lowest_empty_state_shares": {"O": 0.35, "Si": 0.03, "Hf": 0.03, "Rb": 0.01, "Nb": 0.57}, "threshold_shift_V": -1.59, "largest_force_left_eV_per_angstrom": 0.059, "dopants": {"Nb": {"effective_coordination_number": 5.07, "oxygen_bond_angstrom": 1.955, "share_of_its_oxygens_on_Si": 0.25, "share_of_its_oxygens_on_Hf": 0.58}, "Rb": {"effective_coordination_number": 5.48, "oxygen_bond_angstrom": 2.906, "share_of_its_oxygens_on_Si": 0.65, "share_of_its_oxygens_on_Hf": 0.35}}, "Si_O_Si_bridges": 44, "oxygens_on_one_Si": 8, "O_O_bonds": 0}, "structure_from_the_learned_potentials": {"cell_angstrom": [10.5, 10.5, 30.0], "elements": "O Si O O O Si Si Si Si O O Si O O O O Si O O O O O O Si O Si O O O O O Si O O O O Si O O Si O O Si O Si Si O O O Si Si Si Si O Si Si O Si O O O Si Si O O O O O O O O O O Hf O O O Hf Hf Hf O O O Hf O O O O Hf Hf Hf Hf O Hf Hf O O O O O Hf Hf O O O Hf Hf Hf O O O O O O O Hf O O O O O O O Hf O O Hf Hf Hf O O Hf O O O O Hf O O O O O O Hf O O Rb O O Nb O Rb Rb O Rb Nb O Rb O Rb", "tags": "1001110111111100000110001101011101111010101110000101000111010000011100012222111221212111111121221122212122212222111211122112121221112211221122121111111111111111", "positions_angstrom": [[3.733, 1.104, 12.514], [4.524, 10.298, 6.114], [1.972, 4.996, 6.66], [3.411, 0.035, 10.146], [3.783, 2.49, 10.193], [1.981, 3.958, 12.91], [3.104, 3.962, 7.23], [4.492, 8.686, 13.893], [5.851, 8.556, 11.326], [1.011, 8.725, 10.538], [0.974, 7.831, 13.266], [0.215, 8.284, 11.932], [5.842, 0.945, 10.736], [7.625, 2.81, 10.52], [4.598, 0.019, 7.752], [3.506, 0.895, 5.451], [0.924, 6.164, 7.126], [7.426, 4.479, 6.507], [9.435, 8.549, 8.824], [4.685, 1.804, 15.876], [7.426, 8.913, 11.519], [1.912, 10.171, 7.056], [0.801, 6.593, 8.695], [9.848, 1.529, 6.458], [5.66, 8.012, 14.833], [6.016, 5.499, 11.824], [3.828, 8.836, 5.89], [7.918, 0.875, 12.352], [4.62, 3.964, 6.563], [1.792, 5.42, 13.679], [5.11, 9.355, 12.546], [0.054, 7.668, 9.649], [3.237, 8.404, 8.409], [3.201, 3.299, 13.83], [6.393, 5.0, 13.24], [7.811, 9.438, 14.148], [4.235, 1.17, 11.004], [7.57, 10.186, 7.708], [7.331, 5.376, 10.813], [2.565, 8.672, 6.934], [9.782, 9.512, 12.426], [9.697, 3.078, 6.865], [7.425, 1.257, 10.848], [5.58, 7.038, 11.639], [6.999, 8.795, 15.436], [2.15, 1.126, 6.334], [9.974, 0.565, 7.772], [9.91, 5.659, 6.742], [6.497, 2.114, 7.095], [3.585, 4.097, 10.272], [7.138, 0.727, 6.524], [8.189, 9.793, 12.646], [8.919, 4.444, 7.213], [8.658, 4.427, 8.832], [4.135, 9.626, 9.037], [7.357, 4.208, 9.739], [5.372, 8.915, 9.824], [2.151, 6.942, 14.008], [6.092, 4.233, 8.71], [3.703, 9.748, 14.836], [2.488, 2.455, 7.23], [8.942, 10.105, 8.59], [6.124, 3.7, 7.166], [1.508, 7.546, 6.452], [8.492, 1.073, 5.679], [4.871, 4.698, 10.99], [8.519, 0.412, 9.94], [9.939, 7.074, 11.084], [3.309, 4.565, 8.696], [6.03, 0.002, 5.578], [0.724, 1.404, 5.601], [2.366, 4.344, 11.318], [3.536, 2.8, 22.731], [5.286, 3.917, 23.012], [0.039, 5.327, 22.53], [5.279, 5.288, 24.481], [2.008, 4.154, 20.874], [6.899, 2.069, 20.51], [6.781, 7.816, 20.556], [7.039, 1.334, 24.122], [7.037, 0.077, 22.54], [8.69, 1.11, 20.366], [1.785, 0.037, 24.494], [5.974, 4.989, 19.223], [7.034, 8.051, 22.723], [5.246, 9.133, 20.929], [2.241, 1.339, 20.682], [5.023, 1.373, 20.923], [3.151, 8.403, 17.015], [3.632, 2.83, 20.289], [1.007, 8.348, 19.265], [3.075, 5.976, 20.302], [3.524, 5.328, 22.531], [10.303, 4.711, 20.059], [8.79, 3.915, 23.015], [8.783, 5.29, 24.482], [6.556, 5.665, 17.464], [3.809, 4.564, 19.034], [8.792, 0.038, 24.492], [5.287, 0.038, 24.495], [5.284, 9.168, 23.022], [3.767, 10.356, 20.273], [3.533, 0.076, 22.538], [0.096, 10.213, 19.627], [0.039, 2.8, 22.733], [3.53, 6.579, 24.116], [1.787, 3.918, 23.019], [0.208, 1.391, 20.628], [0.038, 0.078, 22.534], [0.032, 8.052, 22.726], [5.29, 2.48, 24.542], [1.779, 7.731, 24.546], [8.769, 3.777, 20.942], [2.846, 7.229, 18.562], [5.383, 3.802, 20.95], [3.538, 1.331, 24.122], [5.038, 6.547, 20.299], [9.655, 8.166, 18.513], [1.896, 1.304, 15.248], [1.789, 2.48, 24.549], [5.284, 7.728, 24.544], [2.262, 7.21, 15.588], [6.659, 3.12, 18.843], [7.031, 6.581, 24.111], [7.188, 8.472, 18.704], [7.029, 5.326, 22.526], [5.374, 0.688, 17.549], [8.784, 9.168, 23.018], [0.038, 1.329, 24.122], [8.475, 8.906, 20.928], [2.206, 9.083, 20.751], [8.236, 6.779, 17.896], [7.04, 2.802, 22.728], [8.78, 7.73, 24.543], [3.884, 1.623, 18.686], [0.288, 2.911, 19.323], [1.782, 9.168, 23.019], [3.532, 8.051, 22.732], [6.41, 10.023, 16.285], [1.594, 9.281, 17.538], [1.783, 5.288, 24.492], [8.788, 2.481, 24.549], [6.729, 0.537, 19.02], [0.032, 6.582, 24.116], [8.983, 0.204, 17.485], [0.668, 3.115, 12.895], [1.977, 3.547, 17.006], [8.018, 7.747, 16.09], [4.296, 9.638, 18.21], [8.588, 9.969, 19.046], [9.647, 5.324, 18.278], [4.967, 5.03, 15.338], [0.76, 1.499, 10.718], [1.045, 6.47, 20.163], [10.468, 9.73, 15.441], [3.459, 1.45, 14.484], [3.552, 7.452, 13.39], [8.768, 2.877, 17.155], [7.6, 6.113, 19.822], [9.116, 4.871, 13.028]]}, "structure_after_r2SCAN": {"cell_angstrom": [10.5, 10.5, 30.0], "elements": "O Si O O O Si Si Si Si O O Si O O O O Si O O O O O O Si O Si O O O O O Si O O O O Si O O Si O O Si O Si Si O O O Si Si Si Si O Si Si O Si O O O Si Si O O O O O O O O O O Hf O O O Hf Hf Hf O O O Hf O O O O Hf Hf Hf Hf O Hf Hf O O O O O Hf Hf O O O Hf Hf Hf O O O O O O O Hf O O O O O O O Hf O O Hf Hf Hf O O Hf O O O O Hf O O O O O O Hf O O Rb O O Nb O Rb Rb O Rb Nb O Rb O Rb", "tags": "1001110111111100000110001101011101111010101110000101000111010000011100012222111221212111111121221122212122212222111211122112121221112211221122121111111111111111", "positions_angstrom": [[3.706, 1.168, 12.447], [4.524, 10.298, 6.114], [1.972, 4.996, 6.66], [3.378, 0.017, 10.125], [3.654, 2.489, 10.139], [1.821, 4.081, 12.825], [3.104, 3.962, 7.23], [4.326, 8.805, 13.77], [5.788, 8.521, 11.286], [0.962, 8.741, 10.556], [0.794, 7.911, 13.301], [0.107, 8.332, 11.927], [5.783, 0.998, 10.597], [7.611, 2.825, 10.494], [4.598, 0.019, 7.752], [3.506, 0.895, 5.451], [0.924, 6.164, 7.126], [7.426, 4.479, 6.507], [9.435, 8.549, 8.824], [4.456, 1.972, 15.779], [7.36, 8.868, 11.504], [1.912, 10.171, 7.056], [0.801, 6.593, 8.695], [9.848, 1.529, 6.458], [5.463, 8.135, 14.732], [5.945, 5.485, 11.816], [3.828, 8.836, 5.89], [7.787, 0.899, 12.294], [4.62, 3.964, 6.563], [1.694, 5.537, 13.6], [5.014, 9.396, 12.416], [0.044, 7.663, 9.654], [3.237, 8.404, 8.409], [3.029, 3.37, 13.68], [6.312, 5.034, 13.253], [7.63, 9.556, 14.095], [4.185, 1.193, 10.941], [7.57, 10.186, 7.708], [7.278, 5.387, 10.82], [2.565, 8.672, 6.934], [9.66, 9.563, 12.377], [9.697, 3.078, 6.865], [7.363, 1.279, 10.78], [5.461, 7.008, 11.577], [6.766, 8.949, 15.371], [2.15, 1.126, 6.334], [9.974, 0.565, 7.772], [9.91, 5.659, 6.742], [6.497, 2.114, 7.095], [3.519, 4.096, 10.269], [7.138, 0.727, 6.524], [8.061, 9.828, 12.604], [8.919, 4.444, 7.213], [8.658, 4.427, 8.832], [4.135, 9.626, 9.037], [7.353, 4.228, 9.741], [5.387, 8.906, 9.768], [2.039, 7.052, 13.962], [6.092, 4.233, 8.71], [3.532, 9.901, 14.653], [2.488, 2.455, 7.23], [8.942, 10.105, 8.59], [6.124, 3.7, 7.166], [1.508, 7.546, 6.452], [8.492, 1.073, 5.679], [4.83, 4.616, 11.009], [8.489, 0.416, 9.925], [9.885, 7.09, 11.072], [3.309, 4.565, 8.696], [6.03, 0.002, 5.578], [0.724, 1.404, 5.601], [2.268, 4.424, 11.241], [3.257, 3.057, 22.578], [5.007, 4.174, 22.859], [-0.24, 5.584, 22.377], [5.0, 5.545, 24.328], [1.738, 4.397, 20.717], [6.633, 2.288, 20.408], [6.501, 8.041, 20.426], [6.76, 1.591, 23.969], [6.758, 0.334, 22.387], [8.429, 1.343, 20.235], [1.506, 0.295, 24.341], [5.718, 5.198, 19.102], [6.754, 8.308, 22.57], [4.972, 9.368, 20.786], [1.968, 1.587, 20.535], [4.743, 1.612, 20.79], [2.976, 8.6, 16.956], [3.367, 3.06, 20.142], [0.741, 8.587, 19.124], [2.816, 6.206, 20.18], [3.245, 5.585, 22.378], [10.052, 4.937, 19.927], [8.511, 4.173, 22.862], [8.504, 5.548, 24.329], [6.328, 5.842, 17.336], [3.56, 4.789, 18.892], [8.512, 0.295, 24.339], [5.008, 0.296, 24.342], [5.005, 9.426, 22.869], [3.491, 10.588, 20.154], [3.254, 0.333, 22.385], [-0.164, 10.446, 19.47], [-0.24, 3.058, 22.58], [3.251, 6.836, 23.963], [1.508, 4.175, 22.866], [-0.063, 1.61, 20.498], [-0.241, 0.336, 22.381], [-0.247, 8.31, 22.573], [5.011, 2.738, 24.388], [1.5, 7.988, 24.392], [8.486, 4.022, 20.783], [2.628, 7.466, 18.477], [5.121, 4.036, 20.805], [3.258, 1.588, 23.969], [4.782, 6.773, 20.15], [9.406, 8.4, 18.351], [1.684, 1.383, 15.046], [1.51, 2.738, 24.396], [5.005, 7.986, 24.391], [2.222, 7.296, 15.528], [6.343, 3.287, 18.695], [6.752, 6.838, 23.958], [6.925, 8.68, 18.575], [6.75, 5.584, 22.373], [5.166, 0.91, 17.479], [8.505, 9.426, 22.865], [-0.241, 1.587, 23.969], [8.218, 9.135, 20.774], [1.926, 9.326, 20.615], [7.996, 6.976, 17.81], [6.761, 3.059, 22.575], [8.501, 7.988, 24.39], [3.624, 1.831, 18.549], [-0.001, 3.134, 19.188], [1.503, 9.426, 22.866], [3.253, 8.309, 22.579], [6.145, 10.186, 16.178], [1.392, 9.476, 17.393], [1.504, 5.546, 24.339], [8.508, 2.738, 24.396], [6.462, 0.712, 18.96], [-0.247, 6.84, 23.962], [8.689, 0.466, 17.362], [0.454, 3.323, 12.803], [1.709, 3.49, 16.958], [7.797, 7.907, 15.997], [4.07, 9.866, 18.102], [8.319, 10.196, 18.92], [9.415, 5.541, 18.128], [4.718, 5.118, 15.286], [0.68, 1.501, 10.862], [0.786, 6.709, 20.009], [10.196, 9.885, 15.427], [3.294, 1.533, 14.383], [3.37, 7.599, 13.235], [8.458, 3.142, 17.007], [7.342, 6.334, 19.7], [9.024, 5.176, 13.222]]}, "run_times": ["melt and quench of 2 cells with the learned potential PET-MAD, 64 runs (160 atoms): 2,134 to 6,205 s each on 4 vCPUs (AMD EPYC, Intel Xeon).", "r²SCAN relaxation, 126 runs (160 atoms): 122 to 906 s each on 16 vCPUs (AMD EPYC, Intel Xeon).", "HSE06 single point, 4 runs (160 atoms): 405 to 897 s each on 16 vCPUs (AMD EPYC, Intel Xeon)."]}